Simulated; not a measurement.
{"material": "ZrO2 with Sc on 12.5% of the cation sites and W on 6.25% of the cation sites, stress-free", "series": ["Fluorite oxides with 4 Sc on cation sites and 2 W on cation sites, in a cell of 32 formula units, stress-free: the host changes", "ZrO2 with 4 X on cation sites and 2 W on cation sites, in a cell of 32 formula units, stress-free: the element X changes", "ZrO2 with 2n Sc on cation sites and n W on cation sites, in a cell of 32 formula units, stress-free: the number n changes"], "method": "Plane-wave PAW DFT in our DFT code, with static nuclei, in a neutral periodic cell of 32 formula units, Zr26Sc4W2O64. Structures were searched with the learned potential PET-MAD, which also proposed the steps, and relaxed on r²SCAN+rVV10's forces at the k-point (¼, ¼, ¼). Values in r²SCAN, PBEsol and LDA are each relaxed again in that functional, on its own lattice, and HSE06's are single points on the r²SCAN+rVV10 structures. Energies, gaps and charges are taken on four k-points that include Γ, after a search for lower electronic states, which also tries spin in the main method, and in the others if the gap is narrow. A gap is between the last filled and the first empty level there, a defect's included. The smooth cutoff is centred at 570 eV, or 510 eV in HSE06. The cell's edges are free and its angles held. The polar phase's long axis is a, its polar and spacer layers alternate along b, and its polar axis is c. Space groups are those of the pure oxides. The starting state was tested for a plateau by relaxing its atoms further, towards 0.001 eV/Å, and then its cell if they moved, and any fall of over 0.5 meV per formula unit was kept. The reversed states and any minimum on a route weren't tested so. The cations are in one fixed quasi-random arrangement. Coordinations are Hoppe's effective ones, with their weighted bond lengths. The dopants' and vacancies' sites aren't searched again in the reversed state, so it can differ in energy. Uniform reversal is a climbing elastic band on which the rows of anions along c are held in step, as is the ions' net shift along a and b. The atoms are otherwise free. A barrier is its top over the starting state. That top wasn't tested for a second unstable direction, so a lower way may lie beside it. The polarisation is half the charge that a reversal moves along c, by Berry phases. Those phases, and the images' and the reversed state's energies, are at (¼, ¼, ¼). The steepest slope is the field along c at which the band's own path would run downhill throughout. Nothing is relaxed in a field, so it only estimates the intrinsic coercive field. Real films switch by nuclei and moving walls, at lower fields. The free path holds no atoms, and its barrier depends on the cell's size. It was searched with PET-MAD, on which its way between the saddles rests. The other methods have only the saddle that is highest in the main one.", "known_errors": ["The checks against measurements give mean differences, for r²SCAN+rVV10 unless another method is named. Our marks were set beforehand. A value's is in brackets, and changes between compositions or stresses have to be within 50% of their size, with 80% going the right way.", "The polarisation by the tetragonal route, against spontaneous ones inferred from Y-doped HfO2 films: 12% off on 3 values (mark 20%). This met our marks.", "That polarisation, against √3 times the remanent one of (111) HfO2 films with Ce, Y or Zr: 2.1 times as large on 5 values (mark 20%); the changes are 46% off; 2 of 2 go the right way. This missed our marks. A remanent value counts only the part of a film that is polar and switches.", "The steepest slope of a uniform reversal's energy against its polarisation, on the route where it's least, against the coercive fields along c of (111) HfO2 films with Ce, Y or Zr: 7.7 times as large on 5 values (mark 50%). This missed our marks. Films switch by nuclei and moving walls.", "Barriers have no measured values. Other dopants weren't checked, nor the effects of vacancies or strain.", "VASP's r²SCAN+rVV10 differs by 4% on 22 barriers (of 74 meV per formula unit on average).", "In undoped crystals, on 24 barriers (of 106 meV per formula unit on average), the differences from the RPA are 5% for r²SCAN+rVV10, 7% for r²SCAN, 5% for PBEsol, 9% for LDA and 12% for HSE06.", "The free path is searched twice, the second time harder, and the lower sound one is kept. ", "Our DFT code warns that the Berry phases' mesh is coarse, but 2×2×4 k-points changed 15 polarisations by 0.3% at most.", "Another quasi-random arrangement of the dopants changed 48 uniform barriers by 11% on average, and 37 meV per formula unit at most."], "doubts": ["Some of these results are doubtful; see the notes after them."], "starting_state": {"r²SCAN+rVV10": {"a_b_c_A": [5.265, 5.04, 5.068], "volume_per_cation_site_A3": 33.62, "by_element": {"Sc": {"coordination": 6.5, "bond_A": 2.154, "bader_charge_e": 2.14}, "Zr": {"coordination": 6.6, "bond_A": 2.139, "bader_charge_e": 2.69}, "W": {"coordination": 5.7, "bond_A": 1.938, "bader_charge_e": 3.12}, "O": {"coordination": 3.3, "bond_A": 2.118, "bader_charge_e": -1.32}}, "mean_anion_shifts_from_fluorite_A": {"tetragonal_along_a": 0.365, "polar_along_c": 0.271, "antipolar_along_c": 0.275}}, "gap_eV": {"r²SCAN+rVV10": 2.75, "HSE06": 3.77}}, "uniform_reversal": {"by the tetragonal structure": {"motion": "The threefold oxygens go back through their fluorite sites, and the same layers end polar.", "barrier_meV_per_formula_unit": {"r²SCAN+rVV10": 24.6, "HSE06": 17.3}, "polarisation_uC_per_cm2": {"r²SCAN+rVV10": 50.5, "r²SCAN": 47.3, "PBEsol": 51.4, "LDA": 54.4}, "steepest_slope_as_a_field_there_and_back_MV_per_cm": {"r²SCAN+rVV10": [8.2, 6.8], "r²SCAN": [6.8, 6.0], "PBEsol": [8.8, 7.5], "LDA": [10.2]}, "reversed_state's_energy_meV_per_formula_unit": {"r²SCAN+rVV10": 0.2, "r²SCAN": 0.6, "PBEsol": 0.0, "LDA": -1.0}, "r²SCAN+rVV10": {"tetragonal_minimum": "yes", "note": "A structure on the way lies below both polar states, so they're only metastable against it.", "anions'_mean_travel_against_the_cations_A": 0.545, "effective_charge_of_an_anion_over_that_travel_e": -1.95, "images": {"charge_switched_uC_per_cm2": [0.0, 7.8, 15.2, 21.7, 31.0, 41.1, 51.0, 60.9, 69.9, 77.2, 85.1, 92.8, 101.0], "energy_meV_per_formula_unit": [0.0, 7.0, 19.4, 24.5, 18.7, 5.2, -2.7, 5.3, 18.5, 23.6, 17.4, 6.4, 0.2], "largest_force_left_eV_per_A": 0.04}}, "top": {"r²SCAN+rVV10": {"a_b_c_A": [5.276, 5.077, 5.077], "volume_per_cation_site_A3": 34.0, "by_element": {"Sc": {"coordination": 6.1, "bond_A": 2.141, "bader_charge_e": 2.14}, "Zr": {"coordination": 6.3, "bond_A": 2.131, "bader_charge_e": 2.69}, "W": {"coordination": 4.8, "bond_A": 1.867, "bader_charge_e": 3.12}, "O": {"coordination": 3.0, "bond_A": 2.1, "bader_charge_e": -1.32}}, "mean_anion_shifts_from_fluorite_A": {"tetragonal_along_a": 0.342, "polar_along_c": 0.15, "antipolar_along_c": 0.138}}, "gap_eV": {"r²SCAN+rVV10": 2.95, "HSE06": 3.98}}}, "with the layers changing roles": {"motion": "The spacer layers turn polar as the polar ones turn into spacers. Halfway is the Pbcn structure, or the tetragonal one where the antipolar shift vanishes.", "barrier_meV_per_formula_unit": {"r²SCAN+rVV10": 66.3, "r²SCAN": 38.7, "PBEsol": 66.7, "HSE06": 20.9}, "HSE06_along_the_band": {"about": "The r²SCAN+rVV10 top is image 5, where the start is 0. HSE06 was run on each inner image whose r²SCAN+rVV10 energy over the start is positive and exceeds 80% of HSE06's at that top, and its highest counts as its top. Its own path wasn't relaxed.", "energy_by_image_meV_per_formula_unit": {"1": 2.8, "2": 13.3, "3": 20.9, "4": 20.4, "5": 12.4, "6": 4.3, "7": 5.0, "8": 11.2, "9": 19.6, "10": 9.5}}, "another_way": "In r²SCAN+rVV10 this band keeps an antipolar shift halfway, as the Pbcn structure does. A second band to the same state, begun by the tetragonal structure, has a barrier of 29.8 meV per formula unit. So this route's other values aren't for the lowest way to that state.", "polarisation_uC_per_cm2": {"r²SCAN+rVV10": 49.1, "r²SCAN": 46.1, "PBEsol": 49.9, "LDA": 54.5}, "steepest_slope_as_a_field_there_and_back_MV_per_cm": {"r²SCAN+rVV10": [9.3, 12.0], "r²SCAN": [6.3, 8.5], "PBEsol": [8.9, 11.6]}, "reversed_state's_energy_meV_per_formula_unit": {"r²SCAN+rVV10": -3.0, "r²SCAN": -5.3, "PBEsol": -2.0, "LDA": -2.0}, "no_field": "In LDA the band takes another way, or is too irregular for one.", "antipolar_shift_near_halfway_A": {"r²SCAN+rVV10": 0.35, "r²SCAN": 0.35, "PBEsol": 0.34, "LDA": 0.01}, "r²SCAN+rVV10": {"anions'_mean_travel_against_the_cations_A": 0.527, "effective_charge_of_an_anion_over_that_travel_e": -1.95, "images": {"charge_switched_uC_per_cm2": [0.0, 10.5, 21.8, 32.8, 41.8, 49.5, 49.6, 54.1, 55.5, 66.7, 78.0, 88.6, 98.2], "energy_meV_per_formula_unit": [0.0, 10.5, 31.4, 51.7, 63.9, 66.4, 66.1, 66.3, 66.3, 57.2, 32.2, 7.8, -3.0], "largest_force_left_eV_per_A": 0.04}}, "top": {"r²SCAN+rVV10": {"a_b_c_A": [5.586, 5.004, 5.158], "volume_per_cation_site_A3": 36.04, "by_element": {"Sc": {"coordination": 5.7, "bond_A": 2.1, "bader_charge_e": 2.14}, "Zr": {"coordination": 5.6, "bond_A": 2.091, "bader_charge_e": 2.69}, "W": {"coordination": 5.2, "bond_A": 1.889, "bader_charge_e": 3.15}, "O": {"coordination": 2.7, "bond_A": 2.068, "bader_charge_e": -1.33}}, "mean_anion_shifts_from_fluorite_A": {"tetragonal_along_a": 0.515, "polar_along_c": 0.009, "antipolar_along_c": 0.328}}, "gap_eV": {"r²SCAN+rVV10": 3.29, "HSE06": 4.31}}}, "across the cation planes": {"motion": "The threefold oxygens go on through a plane of cations, by the Pbcm structure. That moves charge the opposite way to the other two routes.", "barrier_meV_per_formula_unit": {"r²SCAN+rVV10": 143.6, "r²SCAN": 157.0, "PBEsol": 145.6, "LDA": 138.3, "HSE06": 177.9}, "polarisation_uC_per_cm2": {"r²SCAN+rVV10": 70.3, "r²SCAN": 72.5, "PBEsol": 70.0, "LDA": 69.2}, "steepest_slope_as_a_field_there_and_back_MV_per_cm": {"r²SCAN+rVV10": [14.9, 15.1], "r²SCAN": [15.8, 16.0], "PBEsol": [15.4, 15.7], "LDA": [15.5, 16.7]}, "reversed_state's_energy_meV_per_formula_unit": {"r²SCAN+rVV10": -0.6, "r²SCAN": 0.1, "PBEsol": -0.6, "LDA": -1.4}, "r²SCAN+rVV10": {"anions'_mean_travel_against_the_cations_A": 0.723, "effective_charge_of_an_anion_over_that_travel_e": -2.04, "images": {"charge_switched_uC_per_cm2": [0.0, 8.9, 20.5, 35.1, 52.3, 70.2, 89.2, 106.0, 120.4, 131.7, 140.6], "energy_meV_per_formula_unit": [0.0, 8.2, 36.3, 81.4, 125.7, 143.6, 125.2, 79.4, 35.2, 7.6, -0.6], "largest_force_left_eV_per_A": 0.04}}, "top": {"r²SCAN+rVV10": {"a_b_c_A": [5.27, 4.976, 4.994], "volume_per_cation_site_A3": 32.74, "by_element": {"Sc": {"coordination": 5.9, "bond_A": 2.12, "bader_charge_e": 2.12}, "Zr": {"coordination": 6.2, "bond_A": 2.132, "bader_charge_e": 2.67}, "W": {"coordination": 5.5, "bond_A": 1.926, "bader_charge_e": 3.11}, "O": {"coordination": 3.0, "bond_A": 2.099, "bader_charge_e": -1.31}}, "mean_anion_shifts_from_fluorite_A": {"tetragonal_along_a": 0.37, "polar_along_c": 0.621, "antipolar_along_c": 0.621}}, "gap_eV": {"r²SCAN+rVV10": 2.45, "HSE06": 3.48}}}}, "easiest_uniform_route": {"r²SCAN+rVV10": "by the tetragonal structure", "HSE06": "by the tetragonal structure", "note": "r²SCAN+rVV10 counts the second band with the layers changing roles. The other methods have only the first bands."}, "lowest_free_path_found": {"search": "PET-MAD relaxed 14 paths, towards 3 reversed states. The one that was kept, by its r²SCAN+rVV10 top, began as the route by the tetragonal structure, taken as a moving front. It has 2 high summits in PET-MAD, of which r²SCAN+rVV10 refined 1. No path began from the second, lower band with the layers changing roles, which might have led to a lower one.", "barrier_meV_per_formula_unit": {"r²SCAN+rVV10": 16.5, "r²SCAN": 12.2, "PBEsol": 17.6, "LDA": 18.2, "HSE06": 9.9}, "r²SCAN+rVV10": {"barrier_eV_per_cell": 0.53, "barrier_over_the_lowest_uniform_one": 0.67, "rows_of_oxygen_at_the_top": {"under a fifth of the way": 0, "on their way": 4, "over four fifths of the way": 4}}, "top": {"r²SCAN+rVV10": {"a_b_c_A": [5.263, 5.073, 5.084], "volume_per_cation_site_A3": 33.93, "by_element": {"Sc": {"coordination": 6.2, "bond_A": 2.139, "bader_charge_e": 2.13}, "Zr": {"coordination": 6.3, "bond_A": 2.133, "bader_charge_e": 2.69}, "W": {"coordination": 5.1, "bond_A": 1.887, "bader_charge_e": 3.12}, "O": {"coordination": 3.1, "bond_A": 2.105, "bader_charge_e": -1.32}}, "mean_anion_shifts_from_fluorite_A": {"tetragonal_along_a": 0.34, "polar_along_c": -0.145, "antipolar_along_c": -0.155}}, "gap_eV": {"r²SCAN+rVV10": 3.04, "HSE06": 4.07}}}, "changes": {"from": "ZrO2, stress-free", "the barrier to uniform reversal by the tetragonal structure, in meV per formula unit": {"r²SCAN+rVV10": -17.6, "HSE06": -23.8, "methods_agree_on_the_sign": "yes"}, "the barrier to uniform reversal with the layers changing roles, in meV per formula unit": {"r²SCAN+rVV10": -42.8, "r²SCAN": -40.5, "PBEsol": -41.3, "HSE06": -38.6, "methods_agree_on_the_sign": "yes among these, but there is no value in LDA", "note": "The other case's record lists a doubt on this."}, "the barrier to uniform reversal across the cation planes, in meV per formula unit": {"r²SCAN+rVV10": 14.5, "r²SCAN": 14.6, "PBEsol": 10.8, "LDA": 7.6, "HSE06": 14.1, "methods_agree_on_the_sign": "yes"}, "the barrier on the lowest free path found, in meV per formula unit": {"r²SCAN+rVV10": -25.7, "r²SCAN": -28.6, "PBEsol": -24.0, "LDA": -20.1, "HSE06": -31.0, "methods_agree_on_the_sign": "yes", "note": "The two paths differ in kind, as only one has its rows in step at its top."}, "the polarisation that reverses by the tetragonal structure, in μC/cm²": {"r²SCAN+rVV10": -3.2, "r²SCAN": -4.4, "PBEsol": -3.1, "LDA": -2.0, "methods_agree_on_the_sign": "yes"}, "the polarisation that reverses across the cation planes, in μC/cm²": {"r²SCAN+rVV10": 3.8, "r²SCAN": 4.7, "PBEsol": 3.8, "LDA": 3.1, "methods_agree_on_the_sign": "yes"}}, "r²SCAN+rVV10_structure_at_the_top_by_the_tetragonal_structure": {"cell_A": [[10.552, 0.0, 0.0], [0.0, 10.153, 0.0], [0.0, 0.0, 10.155]], "fractional_positions": {"Sc": "0.0122 0.0073 0.0010; 0.5185 0.5023 0.5092; 0.4834 0.7382 0.7493; 0.7438 0.5075 0.2619", "Zr": "0.0024 0.0023 0.5117; 0.9796 0.2435 0.2549; 0.9946 0.2440 0.7584; 0.0092 0.5094 0.0053; 0.9976 0.5053 0.5166; 0.9902 0.7534 0.2610; 0.9920 0.7512 0.7633; 0.2255 0.0041 0.2590; 0.2439 0.0022 0.7607; 0.2590 0.2496 0.0010; 0.2593 0.2310 0.5114; 0.2436 0.5057 0.7502; 0.2703 0.7527 0.0045; 0.2583 0.7381 0.5070; 0.5121 0.0030 0.0063; 0.5027 0.9887 0.5155; 0.4935 0.2480 0.7578; 0.5129 0.5188 0.9995; 0.5012 0.7463 0.2566; 0.7428 0.0043 0.2553; 0.7391 0.0030 0.7576; 0.7661 0.2451 0.0037; 0.7588 0.2537 0.5145; 0.7382 0.5107 0.7575; 0.7639 0.7439 0.0080; 0.7536 0.7441 0.5068", "W": "0.2211 0.5026 0.2635; 0.5108 0.2504 0.2645", "O": "0.1482 0.1514 0.1405; 0.0976 0.1327 0.3884; 0.1446 0.1299 0.6360; 0.1161 0.1425 0.8846; 0.0712 0.4094 0.1764; 0.1781 0.3894 0.4015; 0.0898 0.3883 0.6548; 0.1708 0.3993 0.9124; 0.1597 0.6355 0.1478; 0.0997 0.6226 0.3857; 0.1387 0.6351 0.6372; 0.1115 0.6416 0.8919; 0.0800 0.8946 0.1564; 0.1572 0.8779 0.4025; 0.0838 0.8931 0.6599; 0.1683 0.8936 0.9076; 0.4067 0.1583 0.1514; 0.3444 0.0865 0.3992; 0.3950 0.1137 0.6400; 0.3600 0.1104 0.8951; 0.3133 0.3975 0.1604; 0.4231 0.3299 0.3970; 0.3349 0.3503 0.6609; 0.4220 0.3550 0.9176; 0.4088 0.6407 0.1193; 0.3415 0.5953 0.3621; 0.3854 0.6058 0.6209; 0.3606 0.6115 0.8792; 0.3382 0.8820 0.1558; 0.4190 0.8308 0.4209; 0.3314 0.8562 0.6563; 0.4211 0.8558 0.9107; 0.6469 0.1437 0.1361; 0.5919 0.1275 0.3716; 0.6440 0.1275 0.6242; 0.6087 0.1376 0.8811; 0.5655 0.3867 0.1657; 0.6603 0.3755 0.3961; 0.5933 0.3838 0.6559; 0.6708 0.3989 0.9155; 0.6495 0.6288 0.1314; 0.6053 0.6313 0.3831; 0.6396 0.6292 0.6304; 0.6126 0.6436 0.8798; 0.5820 0.9014 0.1677; 0.6620 0.8949 0.4142; 0.5828 0.8898 0.6696; 0.6724 0.9055 0.9269; 0.8931 0.1087 0.1315; 0.8463 0.1211 0.3832; 0.8949 0.1200 0.6323; 0.8605 0.1177 0.8769; 0.8282 0.3536 0.1623; 0.9206 0.3552 0.4160; 0.8411 0.3655 0.6610; 0.9253 0.3542 0.9153; 0.9046 0.6212 0.1340; 0.8538 0.6147 0.3904; 0.8900 0.6197 0.6405; 0.8614 0.6101 0.8870; 0.8269 0.8495 0.1688; 0.9088 0.8621 0.4084; 0.8348 0.8614 0.6566; 0.9154 0.8572 0.9111"}}, "notes_on_the_results": {"doubts": ["In LDA the band with the layers changing roles settled on another way than in r²SCAN+rVV10, so its top (28.1 meV per formula unit) isn't counted as this route's barrier.", "On the free path HSE06 has only a point at the r²SCAN+rVV10 top, and is much lower there. Its own top may lie elsewhere on that path and be higher."]}, "run_times": ["tighter r²SCAN+rVV10 relaxations of the phases in our DFT code, 15 runs (96 atoms): 44 to 77 s each on 8 vCPUs (AMD EPYC 9755).", "one route's r²SCAN+rVV10 relaxations and elastic bands in our DFT code, with starts and steps from PET-MAD, 4 runs (96 atoms): 553 to 1,316 s each on 8 vCPUs (AMD EPYC 9755).", "a search for paths with PET-MAD, and its r²SCAN+rVV10 saddles in our DFT code, 2 runs (96 atoms): 1,286 to 1,806 s each on 16 vCPUs (AMD EPYC 9755).", "r²SCAN+rVV10 single points in our DFT code, with a search for lower electronic states and Bader charges (96 atoms): 1,846 s on 8 vCPUs (AMD EPYC 9755).", "the phases, bands and saddle relaxed again in r²SCAN, in our DFT code, with steps from PET-MAD (96 atoms): 2,229 s on 8 vCPUs (AMD EPYC 9755).", "tighter r²SCAN relaxations of the phases in our DFT code (96 atoms): 309 s on 8 vCPUs (AMD EPYC 9755).", "r²SCAN single points in our DFT code, with a search for lower electronic states (96 atoms): 837 s on 8 vCPUs (AMD EPYC 9755).", "the phases, bands and saddle relaxed again in PBEsol, in our DFT code, with steps from PET-MAD (96 atoms): 1,518 s on 8 vCPUs (AMD EPYC 9755).", "tighter PBEsol relaxations of the phases in our DFT code (96 atoms): 285 s on 8 vCPUs (AMD EPYC 9755).", "PBEsol single points in our DFT code, with a search for lower electronic states (96 atoms): 172 s on 8 vCPUs (AMD EPYC 9755).", "the phases, bands and saddle relaxed again in LDA, in our DFT code, with steps from PET-MAD (96 atoms): 3,880 s on 8 vCPUs (AMD EPYC 9755).", "tighter LDA relaxations of the phases in our DFT code (96 atoms): 170 s on 8 vCPUs (AMD EPYC 9755).", "LDA single points in our DFT code, with a search for lower electronic states (96 atoms): 135 s on 8 vCPUs (AMD EPYC 9755).", "HSE06 single points in our DFT code, with a search for lower electronic states, 2 runs (96 atoms): 63 to 74 s each on one H100.", "r²SCAN+rVV10 single points in our DFT code, with a search for lower electronic states and Berry phases (96 atoms): 2,204 s on 8 vCPUs (AMD EPYC 9755).", "r²SCAN single points in our DFT code, with a search for lower electronic states and Berry phases (96 atoms): 1,815 s on 8 vCPUs (AMD EPYC 9755).", "PBEsol single points in our DFT code, with a search for lower electronic states and Berry phases (96 atoms): 517 s on 8 vCPUs (AMD EPYC 9755).", "LDA single points in our DFT code, with a search for lower electronic states and Berry phases (96 atoms): 401 s on 8 vCPUs (AMD EPYC 9755).", "r²SCAN+rVV10 single points in our DFT code, with a search for lower electronic states, 3 runs (96 atoms): 168 to 264 s each on 8 vCPUs (AMD EPYC 9755)."]}